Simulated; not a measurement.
{"step": "CHCHCCHCH* → CHCHCCHC* + H*", "face": "Ni(111)", "about": "Part of a network of reactions for the thermal atomic layer deposition of Ni on itself. The slab was cut from the crystal at rev-vdW-DF2's lattice (a = 3.497 Å), and is 6.1 Å thick, with its lowest 50% of atoms held. It's a magnet in rev-vdW-DF2, with up to 0.7 μB on an atom, and the learned potentials that proposed its structures take no spin. In rev-vdW-DF2's tests of this slab with Cl, CO and an adatom, a finer k-mesh than the energies' moved an energy of adsorption by up to 0.01 eV (0.8%), a wider cell (where the site was the same) by 0.007 eV (0.4%), and more held layers by 0.01 eV (0.6%), where the percentages are of those energies' mean size. r²SCAN+rVV10 makes the clean slab a stronger magnet than rev-vdW-DF2 does (0.81 μB an atom against 0.65), and can stand apart on it: counted from CH₄ and H₂, it puts a C atom 0.48 eV higher, against at most 0.13 on the pure metals without spin.", "method": "Plane-wave PAW DFT in our DFT code. rev-vdW-DF2 made the structures and vibrations, from starts that learned potentials proposed, and r²SCAN+rVV10, optB88-vdW and RPBE are single points on those structures. optB88-vdW is close kin to rev-vdW-DF2, so their agreement shows little, and RPBE has no dispersion, so it binds large fragments too weakly. A star marks what is adsorbed. Each fragment is alone in its cell on a clean face, where a film that grows is crowded and rough. Energies are electronic, with no zero-point energy unless they say so. The slab is Ni64, with its lowest 32 atoms held, in a cell of 0.85 nm² by 22.5 Å, with a dipole correction. Its k-mesh is 2×2 shifted for structures and 3×3 shifted for energies, which are extrapolated from a Gaussian smearing of 0.2 eV. Each energy had a search for lower electronic states. rev-vdW-DF2's also tested for a magnet, and the other methods have spin only where it found one. Wavenumbers are with the slab held still, so by the reduced mass the stretch of a bond to one of its atoms is too low, by up to about half where that atom is much the lighter. Reactants and products are each at their lowest found, and apart, from runs that aren't among those timed here. Atoms count as bonded within 1.22 times the sum of their covalent radii plus 0.1 Å, and hollows of different stacking aren't told apart.", "search": "The learned potential PET-MAD began 18 scans and 40 guesses with the bonds half made, and refined the lowest, which it also tried at 24 other places. Another learned potential climbed from 32 copies of the lowest tops. DFT tried 2 of the lowest paths, and a lower one may exist. Moves between sites and conformers are taken to be faster than the step. One calculator jumped between all these structures, which is the likely cause of any warning on its trajectory's energy.", "known_errors": ["Against 15 barriers of small molecules on Ru, Rh, Ir and NiAl, derived from measurements (three are those of functionals that match molecular beams, one of them RPBE), the mean absolute error was 0.41 eV (46% of the mean size) in rev-vdW-DF2, 0.50 (55%) in r²SCAN+rVV10, 0.35 (39%) in optB88-vdW and 0.16 (18%) in RPBE. On average rev-vdW-DF2 put the 7 from the gas 0.56 eV (77%) too low, the 5 splittings on the surface 0.29 eV (31%) too low and the 3 recombinations 0.28 eV (22%) too high. In rev-vdW-DF2, 29 differences between them of over 0.2 eV (0.87 on average) were 58% off, and 86% had the right sign. So rev-vdW-DF2 missed our pass mark (0.2 eV and 25%, with differences under 50% off and 85% right in sign). RPBE met it. Trends between faces are barely tested. No measured case had a halogen, a precursor or a large ligand, or was on Mo or a silicide.", "A random 162 steps were searched again on PET-MAD alone, about three times as hard and from another seed. In rev-vdW-DF2 its top was over 0.1 eV lower (about 14% of a typical barrier) in 24, and that much higher in 11. Only 10 of the lower ones were converged saddles that lead to the products, and those were at most 0.5 eV lower.", "As a test of the program alone, VASP made r²SCAN+rVV10 single points on the same structures for 1099 steps of smaller fragments without spin. Its barriers differed from our DFT code's by a mean 0.004 eV (0.6% of their mean size), and by at most 0.03."], "outcome": "The top is a saddle that was converged on DFT's forces, with a negative curvature along its mode. DFT relaxations from its two sides gave the structures before and after it. Those could stop at 0.05 eV/Å, so either may be a shelf and no true minimum.", "top_above_the_reactants_eV": {"rev-vdW-DF2": 0.72, "r²SCAN+rVV10": 0.75, "optB88-vdW": 0.77, "RPBE": 0.8, "range": "0.08 eV, 11% of their mean size (0.05 eV without RPBE)"}, "reaction_energy_eV": {"rev-vdW-DF2": 0.1, "r²SCAN+rVV10": 0.14, "optB88-vdW": 0.15, "RPBE": 0.17, "range": "0.07 eV, 50% of their mean size (0.05 eV without RPBE)", "signs": "agree"}, "rates": {"about": "By transition-state theory, at kT/h over the highest in free energy of the top and the two sides, with no tunnelling, diffusion or count of equivalent paths. Where two fragments meet, a constant is per site, and is to be multiplied by both coverages. The adsorbate's atoms vibrate harmonically on a rigid slab, with imaginary modes and those under 50 cm⁻¹ raised to that, which understates the entropy of what is loosely bound.", "°C": [200, 300, 400], "forward": {"rev-vdW-DF2_zero_point_change_to_the_top_eV": -0.13, "rev-vdW-DF2_prefactor_over_the_top_at_300_°C_per_s": "8.9e+12", "log10_rate_constant_per_s": {"rev-vdW-DF2": [6.6, 7.8, 8.6], "r²SCAN+rVV10": [6.3, 7.5, 8.4], "optB88-vdW": [6.0, 7.3, 8.2], "RPBE": [5.7, 7.0, 7.9], "range": [0.9, 0.8, 0.7], "range_without_RPBE": [0.6, 0.5, 0.4]}}, "backward": {"rev-vdW-DF2_zero_point_change_to_the_top_eV": -0.03, "rev-vdW-DF2_prefactor_over_the_top_at_300_°C_per_s": "1.5e+13", "log10_rate_constant_per_s": {"rev-vdW-DF2": [6.9, 8.0, 8.9], "r²SCAN+rVV10": [7.0, 8.1, 8.9], "optB88-vdW": [6.8, 8.0, 8.8], "RPBE": [6.8, 7.9, 8.8], "range": [0.2, 0.2, 0.1], "range_without_RPBE": [0.2, 0.1, 0.1]}}}, "in_rev-vdW-DF2": {"apart": {"CHCHCCHCH*": "C to 3 Ni (×3); C to 1 Ni (×2)", "CHCHCCHC*": "C to 3 Ni (×3); C to 1 Ni (×2)", "H*": "H to 3 Ni"}, "along_the_path": {"before": {"eV_against_the_top_on_the_structures_mesh": -0.71, "parting_C1–H2_Å": 1.11, "bonded": "C to 3 Ni (×3); C to 1 Ni (×2)"}, "top": {"eV_against_the_top_on_the_structures_mesh": 0.0, "parting_C1–H2_Å": 1.79, "bonded": "C to 3 Ni (×3); H to 1 Ni; C to 1 Ni (×2)"}, "after": {"eV_against_the_top_on_the_structures_mesh": -0.59, "parting_C1–H2_Å": 2.96, "bonded": "C to 3 Ni (×3); H to 3 Ni; C to 1 Ni (×2)"}}, "at_the_top": {"bonds_to_the_slab_Å": {"C1–Ni(s)": [1.83, 1.84, 1.94], "H2–Ni(s)": [1.49], "C3–Ni(s)": [2.09], "C5–Ni(s)": [1.9, 2.17, 2.24], "C6–Ni(s)": [2.1], "C8–Ni(s)": [1.9, 2.07, 2.11]}, "own_bonds_Å": {"C1–C3": 1.41, "C3–H4": 1.1, "C3–C5": 1.45, "C5–C6": 1.44, "C6–H7": 1.1, "C6–C8": 1.42, "C8–H9": 1.11}, "bader_charge_e": -1.04, "bader_charges_e": {"C1": -0.39, "H2": -0.06, "C3": -0.06, "H4": 0.06, "C5": -0.24, "C6": -0.07, "H7": 0.04, "C8": -0.35, "H9": 0.04}, "work_function_eV": {"clean": 5.33, "with_it": 4.62}, "d_band_centre_of_the_bonded_atoms_when_clean_eV": -1.46, "moment_of_the_cell_μB": {"clean": 41.45, "with_it": 38.59}, "largest_move_of_a_slab_atom_Å": 0.18, "wavenumbers_cm-1": "703i 202 225 254 283 313 384 400 432 461 506 568 618 682 812 865 995 1113 1134 1182 1207 1319 1349 1863 2856 2964 2993", "structure_Å": "C1 0.00 0.00 1.20; H2 1.40 1.03 1.64; C3 -1.12 0.30 2.01; H4 -1.07 1.00 2.86; C5 -2.38 -0.21 1.53; C6 -3.63 0.21 2.09; H7 -3.62 0.83 3.00; C8 -4.88 -0.12 1.49; H9 -5.76 0.16 2.10; Ni(s) 0.05 -1.41 0.02; Ni(s) -1.26 0.87 0.01; Ni(s) 1.29 0.79 0.17; Ni(s) -2.44 -1.40 0.05; Ni(s) -3.71 0.87 0.09; Ni(s) -4.95 -1.39 0.08; Ni(s) -6.15 0.78 0.06"}}, "run_times": ["a search for a fragment's poses with the learned potential PET-MAD (73 atoms): 448 s on 16 vCPUs (AMD EPYC).", "a search for a step's saddles with the learned potential PET-MAD (73 atoms): 530 s on 16 vCPUs (Intel Xeon).", "rev-vdW-DF2 search for a saddle and its ends in our DFT code, with the learned potential PET-MAD choosing the steps (73 atoms): 748 s on 16 vCPUs (AMD EPYC).", "rev-vdW-DF2 relaxation of a slab in our DFT code (64 atoms): 78 s on 16 vCPUs (AMD EPYC).", "rev-vdW-DF2 single point on a slab in our DFT code, with a search for lower electronic states, 3 runs (64 to 73 atoms): 145 to 170 s each on 16 vCPUs (AMD EPYC, Intel Xeon).", "r²SCAN+rVV10 single point on a slab in our DFT code, with a search for lower electronic states, 2 runs (64 to 73 atoms): 518 to 550 s each on 16 vCPUs (AMD EPYC, Intel Xeon).", "optB88-vdW single point on a slab in our DFT code, with a search for lower electronic states, 2 runs (64 to 73 atoms): 158 to 215 s each on 16 vCPUs (AMD EPYC).", "RPBE single point on a slab in our DFT code, with a search for lower electronic states, 2 runs (64 to 73 atoms): 182 to 316 s each on 16 vCPUs (AMD EPYC, Intel Xeon).", "searches for saddles and their ends with a learned potential, and not DFT (73 atoms): 26 s on one shared H100.", "rev-vdW-DF2 force constants of an adsorbate by finite differences in our DFT code, 2 runs (73 atoms): 698 to 794 s each on 16 vCPUs (AMD EPYC, Intel Xeon)."]}